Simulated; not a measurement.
{"formula": "BaY2TiN4", "space_group": "Cmcm", "property": "Bader charges", "method": {"name": "r²SCAN, with Bader's analysis of the density", "program": "our DFT code", "known_error": "In our tests on over 100 crystals, our DFT code's and VASP's mean charges of an element differed by 0.01 e in the median, and by about 0.3 e at most, in perchlorates, where our DFT code's match a calculation with all the electrons."}, "notes": ["Sites are numbered by element in the order of the structure's list, and are given only where an element's atoms differ by 0.05 e or more.", "A Bader charge is not an oxidation state: in a salt it's usually smaller, and in an alloy it also counts how the atoms share the space.", "Our own script averages the atoms' charges, and gives any maximum of the density on a bond between two like atoms of a non-metal or metalloid to those atoms.", "The remaining notes are on the crystal's structure and ground state.", "The gap in r²SCAN is typically 20 to 30% too narrow, by our tests."], "structure": {"cell": {"a": 3.503, "b": 12.25, "c": 11.894}, "sites": [["Ba", "4c", 0, 0.0981, 0.25], ["Y", "8f", 0, 0.3701, 0.0388], ["Ti", "4c", 0, 0.8291, 0.25], ["N", "4a", 0, 0, 0], ["N", "4c", 0, 0.4063, 0.25], ["N", "8f", 0, 0.2551, 0.6187]], "relaxed_in": "r²SCAN", "starting_structure": "a calculated one from the Alexandria database"}, "values": {"mean_charges_e": {"Ba": 1.39, "Y": 1.99, "Ti": 1.88, "N": -1.82}, "charges_of_unlike_sites_e": {"N1": -1.93, "N2": -1.79, "N3": -1.77}, "mean_basin_volumes_Å3": {"Ba": 23.9, "Y": 13.5, "Ti": 8.4, "N": 17.1}}, "ground_state": {"method": "r²SCAN", "program": "our DFT code", "energy_above_hull_meV_per_atom": 58, "magnetic_order": "none"}, "run_times": {"this_property": ["Our DFT code, r²SCAN single point with Bader charges (16 atoms, 180 k-points): 39 s on 4 vCPUs (AMD EPYC)."]}}